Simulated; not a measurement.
{"formula": "Cs2Gd4Cu4S9", "space_group": "C2/m", "property": "orbital make-up of the electronic states", "method": {"name": "r²SCAN, with Löwdin's projections of the states", "program": "our DFT code", "known_error": "In our tests on 61 crystals, our DFT code and VASP agreed within 0.05 eV on a centre and 1 point on a share nine times in ten, but another choice of orbitals often changes a share by 10 to 60% of itself, and typically moves a centre by 0.1 eV, or by 0.3 for an early metal's d and 0.7 for a metal's p."}, "notes": ["Our DFT code projects the states on free atoms' orbitals, made orthogonal by Löwdin's method, and our own script averages over energy, so counts and shares are approximate.", "A shell's centre is the mean energy of the middle 80% of its filled states, over all its element's atoms, and its marks are the means around their 10% and 90% points. Its count includes its share of the bonds, so a formally empty shell has one too.", "r²SCAN puts Gd's filled 4f states about 3 eV too high, and its empty ones too low.", "Energies are from the valence-band top, and states are counted down to −12 eV, or −17 for Cs 5p, Gd 5d and S 3p. A shell may have gaps between its marks, so its centre is a mean and needn't be a level. Weight in a distant band can pull a mark far out, and the centre too.", "The shares of the highest filled and the lowest empty state are means over any states that are degenerate with them. Those within 0.3 eV can differ, since a flatter band nearby can outweigh that state.", "The rest of the states lies in shells that aren't named, such as most elements' outer s, or in no orbital, as between the atoms. Most metals' empty p shells aren't projected on, so their neighbours' counts and shares take in part of that weight.", "The empty d shell of Cs isn't projected on, so the other atoms' shares take in part of that weight.", "The d shell of Gd is wide enough to take in part of the neighbours' states, so its weight in the filled states can be too high.", "These states are calculated without spin–orbit coupling, which would split Cs 5p and Gd 4f.", "The remaining notes are on the crystal's structure and ground state.", "r²SCAN can choose the wrong magnetic order, or give one to a crystal that really has none."], "values": {"filled_shells": {"Cs 5p": {"electrons_per_atom": 6.0, "centre_eV": -8.35, "lower_mark_eV": -8.7, "upper_mark_eV": -7.4}, "Gd 5d": {"electrons_per_atom": 1.9, "centre_eV": null, "lower_mark_eV": null, "upper_mark_eV": -1.3}, "Gd 4f": {"electrons_per_atom": 7.1, "centre_eV": -5.01, "lower_mark_eV": -5.3, "upper_mark_eV": -4.6}, "Cu 3d": {"electrons_per_atom": 9.7, "centre_eV": -1.85, "lower_mark_eV": -3.6, "upper_mark_eV": -0.7}, "S 3p": {"electrons_per_atom": 4.9, "centre_eV": -3.13, "lower_mark_eV": -4.8, "upper_mark_eV": -1.0}}, "shares_within_0.3_eV_of_the_valence_band_top_percent": {"Cu 3d": 47, "S 3p": 45, "Gd 5d": 2, "Gd 4f": 2, "the rest": 4}, "shares_within_0.3_eV_of_the_conduction_band_bottom_percent": {"Gd 5d": 68, "Gd 4f": 14, "S 3p": 9, "Cu 3d": 1, "the rest": 8}, "shares_of_the_highest_filled_state_percent": {"S 3p": 53, "Cu 3d": 41, "Gd 4f": 3, "the rest": 3}, "shares_of_the_lowest_empty_state_percent": {"Gd 5d": 73, "S 3p": 9, "Gd 4f": 6, "Cu 3d": 2, "the rest": 10}}, "structure": {"cell": {"a": 14.094, "b": 3.998, "c": 16.351, "beta": 108.05}, "sites": [["Cs", "4i", 0.0286, 0, 0.7676], ["Gd", "4i", 0.2293, 0, 0.6016], ["Gd", "4i", 0.3467, 0, 0.9466], ["Cu", "4i", 0.2397, 0, 0.218], ["Cu", "4i", 0.4304, 0, 0.5378], ["S", "2a", 0, 0, 0], ["S", "4i", 0.1415, 0, 0.4276], ["S", "4i", 0.2925, 0, 0.0965], ["S", "4i", 0.3334, 0, 0.7751], ["S", "4i", 0.3966, 0, 0.3832]], "relaxed_in": "r²SCAN", "starting_structure": "a calculated one from the Open Quantum Materials Database"}, "ground_state": {"method": "r²SCAN", "program": "our DFT code", "energy_above_hull_meV_per_atom": 6, "magnetic_order": "antiferromagnetic"}, "notes_on_the_results": {"notes": ["Part of Gd 5d lies far down, among the s bands, which pull its lower mark down to −12.6 eV, and can pull its centre too, which comes out at −4.21 eV, so neither is given as a value.", "The highest energy at which Cs 5p holds most of the states is −7.88 eV, and the next band begins 2.20 eV above that.", "The remaining notes are on the crystal's structure and ground state.", "At its size, the gap in r²SCAN is typically 20 to 40% too narrow, by our tests, and can be under half the real one."]}, "run_times": {"this_property": ["Our DFT code, r²SCAN single point with density of states (19 atoms, 7×7×7 k-mesh, 15×15×15 k-mesh for the density of states, spin-polarised): 35 min on 16 vCPUs (Intel Xeon)."]}}